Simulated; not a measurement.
{"material": "amorphous La₄₃Al₃₇Hf₂₀ oxide", "family": "amorphous high-κ oxides", "design": {"base": "La", "second": "Hf", "second_percent": 20, "third": "Al", "third_percent": 37, "fourth": null, "fourth_percent": 0, "nitrogen": 0}, "nominal_atomic_percent": {"Al": 14.23, "Hf": 7.69, "La": 16.54, "O": 61.54}, "method": "One cell of this glass, which learned potentials quenched from the melt and DFT then relaxed. One cell's values scatter about the glass's. Springs kept the hot anions from pairing. So fast a quench leaves more disorder than a real glass has, and the composition may really crystallise or unmix. VASP then calculated the cells in r²SCAN+rVV10 at one k-point, without spin. A cell counts as relaxed if no force is over 0.15 eV/Å. A learned potential proposes how the ions follow a strain or a field, and directions in which it slides are pinned. That can leave one cell's modulus a fifth too high. The moduli are Voigt's averages, an upper bound. Neighbours are counted within 1.32 times the cation's usual distance to its three nearest anions, and their means are over the cations. The mean bond length averages each kind of bond's median. The formation energy is from the elements' crystals and molecules, whose runs had their own cutoff and k-meshes, with no correction. The electrons' responses are plain r²SCAN's. The spectrum is of independent electrons on a finer mesh, with the empty bands raised by HSE06's shift. Tauc's line is fitted where α is 30,000 to 200,000 per cm, and no gap is given where it ends well below the cells' lowest transitions. The index is at 633 nm, from ε∞ in a finite field, with that spectrum's dispersion.", "check_against_measurements": {"summary": "Against measurements on dense films and bulk glasses of oxides and oxynitrides, this method's mean error, and its root-mean-square error in a change, were: density 1% low and 5% (45 cases); Young's modulus 18% low and 21% (29 cases); index 1% high and 3% (34 cases); dielectric constant κ 3% low and 37% (76 cases); Tauc gap 13% low and 23% (31 cases, and 1 with no value). Over amorphous materials of all sorts, they were 1% high and 2% for 50 bond lengths, and 1% high and 13% for 53 coordination numbers. No formation energy or thermal conductivity was compared.", "properties": {"density": {"bar": "met", "least_change_taken_as_resolved": "12%"}, "Young's modulus": {"bar": "missed, with an error in a change of 21% (23% among films), against a bar of 11% and 64% for predicting no change", "least_change_taken_as_resolved": "26%"}, "refractive index": {"bar": "missed, with an error in a change of 4.1% among films, against a bar of 3.5% and 19% for predicting no change", "least_change_taken_as_resolved": "7%"}, "dielectric constant κ": {"bar": "missed, with an error in a change of 37% (45% among films), against a bar of 15% and 90% for predicting no change", "least_change_taken_as_resolved": "57%"}, "Tauc gap": {"bar": "missed, with an error in a change of 23%, against a bar of 9% and 39% for predicting no change", "least_change_taken_as_resolved": "26%"}, "mean bond length": {"bar": "missed, with an error in a change of 2.7% among films, against a bar of 2% and 22% for predicting no change", "least_change_taken_as_resolved": "4%"}, "mean coordination number": {"bar": "missed, with an error in a change of 13% (15% among films), against a bar of 10% and 69% for predicting no change", "least_change_taken_as_resolved": "17%"}}}, "known_limit": "In the comparison with measurements, five of nine films with much La or Zr had a calculated κ of 1.6 to 1.8 times the measured one, though two of LaLuO₃ had a third too little. So a rise in κ that comes from adding either may not be real.", "atoms_in_the_cell": {"Al": 14, "Hf": 8, "La": 16, "O": 61}, "density_g_per_cm3": 5.86, "youngs_modulus_gpa": 76.695, "mean_coordination": 5.553, "mean_bond_length_angstrom": 2.201, "formation_energy_ev_per_atom": -3.566, "static_dielectric_constant": 18.212, "refractive_index": 1.92, "tauc_gap_ev": 5.665, "bulk_modulus_gpa": 81.818, "shear_modulus_gpa": 28.537, "electronic_dielectric_constant": 3.597, "hse06_gap_between_levels_at_gamma_ev": 5.371, "failures": [], "structure_from_the_learned_potential": {"cubic_cell_side_angstrom": 11.232, "positions_angstrom": {"Al": [[1.634, 2.116, 7.037], [9.159, 10.272, 10.974], [4.752, 1.501, 9.402], [7.199, 6.175, 5.638], [3.979, 0.138, 6.912], [4.501, 6.949, 6.557], [2.526, 11.138, 2.702], [8.871, 4.612, 0.951], [3.869, 5.785, 0.786], [0.618, 9.71, 1.55], [3.116, 2.809, 0.396], [3.027, 2.716, 3.411], [9.03, 0.088, 7.79], [6.689, 0.506, 5.553]], "Hf": [[2.687, 8.635, 8.028], [3.677, 8.935, 0.45], [8.874, 10.603, 3.062], [0.831, 4.935, 1.984], [8.459, 5.803, 8.686], [8.269, 3.269, 6.61], [0.063, 2.488, 4.747], [8.943, 8.752, 6.471]], "La": [[9.388, 7.259, 3.447], [4.146, 3.897, 6.614], [0.341, 3.977, 9.855], [6.134, 4.045, 2.988], [10.885, 1.725, 1.475], [0.712, 6.178, 6.718], [5.866, 4.334, 10.281], [5.687, 9.13, 3.998], [2.529, 7.504, 3.529], [6.462, 9.367, 8.965], [10.973, 7.632, 10.452], [8.378, 2.196, 10.067], [6.796, 7.535, 0.783], [0.606, 10.147, 5.506], [1.409, 0.233, 9.857], [5.868, 0.502, 1.232]], "O": [[2.757, 5.601, 2.107], [1.429, 0.097, 1.293], [1.592, 9.746, 3.311], [10.597, 1.836, 10.452], [10.485, 5.817, 8.611], [5.536, 5.425, 1.286], [0.527, 5.743, 0.183], [2.444, 10.526, 7.345], [4.0, 2.463, 1.896], [2.876, 9.581, 9.872], [8.498, 8.683, 10.799], [5.098, 10.95, 5.622], [4.485, 8.055, 2.198], [8.221, 7.812, 8.088], [4.676, 8.282, 7.712], [9.129, 1.823, 7.692], [4.118, 7.16, 10.945], [7.418, 5.532, 4.043], [8.654, 6.258, 1.468], [6.118, 1.645, 10.533], [6.934, 6.326, 9.917], [1.416, 3.134, 0.657], [7.613, 8.992, 2.629], [10.343, 0.963, 3.626], [4.977, 0.108, 8.378], [5.606, 9.72, 11.159], [10.322, 7.551, 5.787], [1.305, 3.366, 3.335], [9.188, 4.546, 10.436], [1.864, 8.251, 6.085], [8.625, 0.184, 1.05], [10.938, 10.058, 11.027], [10.229, 10.11, 7.426], [3.614, 4.361, 10.96], [4.802, 3.064, 8.646], [7.106, 0.21, 3.819], [10.296, 9.303, 2.243], [3.283, 1.707, 6.662], [2.431, 1.136, 3.89], [8.491, 11.034, 9.465], [7.417, 7.907, 5.354], [3.434, 1.398, 10.599], [0.366, 6.319, 3.345], [1.288, 3.637, 6.188], [0.456, 1.15, 6.174], [1.718, 8.452, 0.994], [4.4, 7.53, 4.926], [8.419, 5.378, 6.643], [10.232, 3.952, 1.856], [4.192, 3.657, 4.293], [9.685, 3.408, 5.226], [5.762, 5.734, 6.515], [4.039, 10.611, 2.017], [6.766, 2.266, 5.815], [7.546, 3.411, 1.057], [3.1, 6.038, 7.115], [7.599, 3.891, 8.485], [1.433, 2.245, 8.726], [7.668, 10.735, 6.761], [9.456, 9.77, 4.743], [1.125, 7.65, 8.678]]}}, "structure_relaxed_by_dft": {"cubic_cell_side_angstrom": 11.234, "positions_angstrom": {"Al": [[1.631, 2.133, 7.036], [9.169, 10.277, 10.964], [4.763, 1.505, 9.406], [7.195, 6.183, 5.642], [3.972, 0.15, 6.901], [4.498, 6.955, 6.554], [2.531, 11.137, 2.694], [8.879, 4.617, 0.955], [3.879, 5.791, 0.81], [0.623, 9.71, 1.537], [3.124, 2.802, 0.407], [3.03, 2.69, 3.433], [9.028, 0.094, 7.781], [6.68, 0.505, 5.546]], "Hf": [[2.675, 8.649, 8.009], [3.683, 8.928, 0.438], [8.88, 10.608, 3.058], [0.836, 4.928, 1.998], [8.461, 5.797, 8.687], [8.247, 3.271, 6.617], [0.055, 2.493, 4.755], [8.936, 8.759, 6.469]], "La": [[9.402, 7.27, 3.459], [4.144, 3.906, 6.632], [0.345, 3.982, 9.878], [6.142, 4.039, 3.008], [10.888, 1.719, 1.481], [0.689, 6.191, 6.718], [5.875, 4.341, 10.31], [5.682, 9.125, 3.984], [2.52, 7.514, 3.531], [6.458, 9.361, 8.953], [10.965, 7.634, 10.46], [8.392, 2.196, 10.072], [6.811, 7.537, 0.791], [0.591, 10.17, 5.483], [1.424, 0.244, 9.862], [5.869, 0.483, 1.233]], "O": [[2.753, 5.604, 2.12], [1.43, 0.101, 1.287], [1.59, 9.746, 3.297], [10.616, 1.831, 10.458], [10.491, 5.802, 8.612], [5.545, 5.43, 1.312], [0.518, 5.753, 0.204], [2.437, 10.545, 7.342], [3.994, 2.439, 1.914], [2.877, 9.579, 9.867], [8.516, 8.681, 10.796], [5.092, 10.946, 5.611], [4.49, 8.048, 2.194], [8.214, 7.812, 8.087], [4.667, 8.292, 7.703], [9.121, 1.828, 7.688], [4.133, 7.15, 10.956], [7.414, 5.546, 4.042], [8.689, 6.267, 1.467], [6.126, 1.637, 10.541], [6.947, 6.325, 9.931], [1.425, 3.138, 0.673], [7.607, 9.006, 2.623], [10.353, 0.943, 3.636], [4.978, 0.119, 8.365], [5.621, 9.711, 11.152], [10.302, 7.536, 5.788], [1.306, 3.334, 3.331], [9.189, 4.546, 10.442], [1.854, 8.269, 6.067], [8.651, 0.184, 1.043], [10.953, 10.066, 11.017], [10.227, 10.118, 7.408], [3.624, 4.36, 10.998], [4.812, 3.074, 8.661], [7.12, 0.21, 3.818], [10.304, 9.305, 2.228], [3.284, 1.726, 6.658], [2.444, 1.106, 3.912], [8.497, 11.035, 9.457], [7.404, 7.918, 5.364], [3.443, 1.398, 10.602], [0.368, 6.308, 3.368], [1.277, 3.652, 6.182], [0.448, 1.163, 6.185], [1.73, 8.456, 0.987], [4.398, 7.523, 4.921], [8.414, 5.382, 6.643], [10.24, 3.939, 1.85], [4.192, 3.644, 4.31], [9.667, 3.395, 5.231], [5.761, 5.74, 6.527], [4.033, 10.593, 1.995], [6.752, 2.264, 5.815], [7.538, 3.427, 1.054], [3.087, 6.057, 7.108], [7.601, 3.895, 8.49], [1.453, 2.269, 8.729], [7.671, 10.738, 6.746], [9.467, 9.744, 4.723], [1.105, 7.674, 8.671]]}}, "run_times": ["melt and quench on the learned potential PET-MAD-S 1.6 (with VASP's single points, to correct its pressure), 6 runs (96 to 101 atoms): 3,624 to 7,517 s each on 4 vCPUs (Intel Xeon).", "r²SCAN+rVV10 relaxation in VASP, 6 runs (96 to 101 atoms): 331 to 1,285 s each on 16 vCPUs (AMD EPYC, Intel Xeon).", "r²SCAN response to a field in VASP, 4 runs (96 to 99 atoms): 1,170 to 3,258 s each on 16 vCPUs (AMD EPYC, Intel Xeon).", "r²SCAN+rVV10 force constants in VASP, 4 runs (96 to 99 atoms): 701 to 1,203 s each on 16 vCPUs (AMD EPYC, Intel Xeon).", "r²SCAN+rVV10 elastic constants in VASP, 6 runs (96 to 101 atoms): 1,411 to 3,773 s each on 16 vCPUs (AMD EPYC, Intel Xeon).", "HSE06 levels in VASP, 4 runs (96 to 99 atoms): 182 to 437 s each on 16 vCPUs (AMD EPYC, Intel Xeon).", "r²SCAN optical spectrum in VASP, 4 runs (96 to 99 atoms): 857 to 1,467 s each on 16 vCPUs (AMD EPYC, Intel Xeon)."]}